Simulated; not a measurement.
{"formula": "WMnP", "space_group": "P2_1/m", "property": "magnetic ground state among collinear orders", "method": {"name": "r²SCAN", "program": "dft", "known_error": "On metals of V to Ni other than oxides and halides in our tests, it told rightly whether a magnet has a net moment or is an antiferromagnet in 82 of 96, made strong magnets' net moments 14% too large on average, and gave moments to 13 of 22 that have no magnetic order. Its competing phases and elements may have used any of our builds. Put on one zero, their energies agreed within 0.13 meV per atom in nine of ten, but about one magnetic run in fifty ended in another state."}, "notes": ["The moments are spins alone, and a site's is that within a sphere whose radius is about 0.4 of its atom's shortest bond.", "A label such as W1 counts that element's sites, in the structure's order.", "The values with spin–orbit coupling rest on a further run, with no atom moved and the spins started along c. All the others leave it out.", "Plain r²SCAN's moments in the antiferromagnetic metals that we tested were about right where the measured ones are large, but 1 to 2 μB too high where those are about 2 μB or less. Plain r²SCAN also gives moments, small or large, to many metals that have no magnetic order."], "caution": "Some of these results are doubtful; see the notes after them.", "values": {"magnetic_order": "antiferromagnetic", "kind_of_order_is_decided_in_this_method": true, "net_moment_μB_per_formula_unit": 0.0, "site_moments_μB": {"W1": [0.25, -0.25], "W2": [0.21, -0.21], "W3": [0.17, -0.17], "Mn1": [1.93, -1.93], "Mn2": [1.96, -1.96], "Mn3": [2.15, -2.15], "P1": [0.03, -0.03]}, "with_spin_orbit": {"sizes_of_spin_moments_μB": {"W": 0.2, "Mn": {"from": 1.92, "to": 2.15}}}, "without_it_on_the_same_k_points": {"sizes_of_spin_moments_μB": {"W": 0.21, "Mn": {"from": 1.93, "to": 2.16}}}, "list_of_orders": [{"order": "spins opposed in none of the Mn1–Mn3 pairs at 2.51 Å, none of the Mn1–Mn1 pairs at 2.57 Å, none of the Mn2–Mn2 pairs at 2.60 Å, all of the Mn2–Mn3 pairs at 3.94 Å and all of the Mn1–Mn2 pairs at 3.96 Å", "energy_meV_per_magnetic_atom": 0}, {"order": "the ground state's order (spins opposed in none of the Mn1–Mn3 pairs at 2.51 Å, none of the Mn1–Mn1 pairs at 2.57 Å, none of the Mn2–Mn2 pairs at 2.60 Å, none of the Mn2–Mn3 pairs at 3.94 Å and all of the Mn1–Mn2 pairs at 3.96 Å)", "energy_meV_per_magnetic_atom": 2.4}, {"order": "spins opposed in none of the Mn1–Mn3 pairs at 2.51 Å, all of the Mn1–Mn1 pairs at 2.57 Å, none of the Mn2–Mn2 pairs at 2.60 Å, all of the Mn2–Mn3 pairs at 3.94 Å and all of the Mn1–Mn2 pairs at 3.96 Å", "energy_meV_per_magnetic_atom": 7.8}, {"order": "spins opposed in all of the Mn1–Mn3 pairs at 2.51 Å, none of the Mn1–Mn1 pairs at 2.57 Å, none of the Mn2–Mn2 pairs at 2.60 Å, all of the Mn2–Mn3 pairs at 3.94 Å and none of the Mn1–Mn2 pairs at 3.96 Å", "energy_meV_per_magnetic_atom": 33}]}, "structure": {"cell": {"a": 6.016, "b": 3.638, "c": 10.323, "beta": 90.17}, "sites": [["W", "2e", 0.0306, 0.25, 0.2184], ["W", "2e", 0.5438, 0.25, 0.116], ["W", "2e", 0.6465, 0.25, 0.4151], ["Mn", "2e", 0.0004, 0.25, 0.5867], ["Mn", "2e", 0.1371, 0.25, 0.9639], ["Mn", "2e", 0.6304, 0.25, 0.7035], ["P", "2e", 0.2435, 0.25, 0.4195], ["P", "2e", 0.2596, 0.25, 0.7524], ["P", "2e", 0.7567, 0.25, 0.9128]], "relaxed_in": "r²SCAN", "starting_structure": "a calculated one from the Alexandria database"}, "ground_state": {"method": "r²SCAN", "program": "dft", "energy_above_hull_meV_per_atom": 127}, "notes_on_the_results": {"notes": ["By their coarse meshes of k-points, the list's energies can be several meV off.", "Another structure of this formula, one built by analogy with a form of WCoP, in space group Pnma, lies 20 meV per atom below the crystal.", "Spins are parallel out to 3.64 Å, and opposed in all of the Mn1–Mn3 pairs at 3.97 Å and in all of the Mn1–Mn2 pairs at 3.98 Å.", "This is the lowest state found from 49 collinear starts. The list's distances and energies, per Mn, are from rougher runs with fewer k-points, on the structure relaxed from parallel spins. With the two compared states relaxed and with the full k-points, this state lies 4.7 meV per Mn below the state that parallel spins led to. The order that is lowest in the list ends 4.7 meV per Mn above this one. Some spins of a parallel start turned over by themselves, so there is no relaxed parallel state to compare with. The list leaves out further states, from +32 up."]}}